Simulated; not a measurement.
{"material": "amorphous Si₅₉Ca₄₁ oxide", "family": "silicate glasses and oxynitrides", "design": {"base": "Si", "second": "Ca", "second_percent": 41, "third": null, "third_percent": 0, "fourth": null, "fourth_percent": 0, "nitrogen": 0}, "nominal_atomic_percent": {"Ca": 15.83, "O": 61.39, "Si": 22.78}, "method": "One cell of this glass, which learned potentials quenched from the melt and DFT then relaxed. One cell's values scatter about the glass's. Springs kept the hot anions from pairing. So fast a quench leaves more disorder than a real glass has, and the composition may really crystallise or unmix. VASP then calculated the cells in r²SCAN+rVV10 at one k-point, without spin. A cell counts as relaxed if no force is over 0.15 eV/Å. A learned potential proposes how the ions follow a strain or a field, and directions in which it slides are pinned. That can leave one cell's modulus a fifth too high. The moduli are Voigt's averages, an upper bound. Neighbours are counted within 1.32 times the cation's usual distance to its three nearest anions, and their means are over the cations. The mean bond length averages each kind of bond's median. The formation energy is from the elements' crystals and molecules, whose runs had their own cutoff and k-meshes, with no correction. The electrons' responses are plain r²SCAN's. The spectrum is of independent electrons on a finer mesh, with the empty bands raised by HSE06's shift. Tauc's line is fitted where α is 30,000 to 200,000 per cm, and no gap is given where it ends well below the cells' lowest transitions. The index is at 633 nm, from ε∞ in a finite field, with that spectrum's dispersion.", "check_against_measurements": {"summary": "Against measurements on dense films and bulk glasses of oxides and oxynitrides, this method's mean error, and its root-mean-square error in a change, were: density 1% low and 5% (45 cases); Young's modulus 18% low and 21% (29 cases); index 1% high and 3% (34 cases); dielectric constant κ 3% low and 37% (76 cases); Tauc gap 13% low and 23% (31 cases, and 1 with no value). Over amorphous materials of all sorts, they were 1% high and 2% for 50 bond lengths, and 1% high and 13% for 53 coordination numbers. No formation energy or thermal conductivity was compared.", "properties": {"density": {"bar": "met", "least_change_taken_as_resolved": "12%"}, "Young's modulus": {"bar": "missed, with an error in a change of 21% (23% among films), against a bar of 11% and 64% for predicting no change", "least_change_taken_as_resolved": "26%"}, "refractive index": {"bar": "missed, with an error in a change of 4.1% among films, against a bar of 3.5% and 19% for predicting no change", "least_change_taken_as_resolved": "7%"}, "dielectric constant κ": {"bar": "missed, with an error in a change of 37% (45% among films), against a bar of 15% and 90% for predicting no change", "least_change_taken_as_resolved": "57%"}, "Tauc gap": {"bar": "missed, with an error in a change of 23%, against a bar of 9% and 39% for predicting no change", "least_change_taken_as_resolved": "26%"}, "mean bond length": {"bar": "missed, with an error in a change of 2.7% among films, against a bar of 2% and 22% for predicting no change", "least_change_taken_as_resolved": "4%"}, "mean coordination number": {"bar": "missed, with an error in a change of 13% (15% among films), against a bar of 10% and 69% for predicting no change", "least_change_taken_as_resolved": "17%"}}}, "atoms_in_the_cell": {"Ca": 16, "O": 62, "Si": 23}, "density_g_per_cm3": 2.75, "youngs_modulus_gpa": 75.678, "mean_coordination": 4.897, "mean_bond_length_angstrom": 2.015, "formation_energy_ev_per_atom": -3.177, "bulk_modulus_gpa": 63.685, "shear_modulus_gpa": 29.063, "failures": [], "structure_from_the_learned_potential": {"cubic_cell_side_angstrom": 11.113, "positions_angstrom": {"Ca": [[6.296, 1.091, 4.77], [9.435, 2.342, 9.816], [5.552, 9.826, 0.243], [6.108, 2.003, 8.664], [6.959, 5.877, 9.933], [9.276, 2.532, 3.136], [4.082, 3.716, 6.322], [1.951, 2.684, 3.891], [1.868, 1.508, 0.768], [3.719, 10.353, 3.41], [1.563, 8.745, 6.166], [10.799, 7.486, 9.017], [6.0, 7.16, 5.68], [5.713, 4.614, 2.791], [3.247, 6.634, 0.006], [8.637, 6.375, 2.2]], "O": [[8.179, 0.877, 8.819], [4.196, 3.327, 8.54], [8.05, 7.417, 0.235], [7.42, 4.783, 1.247], [8.713, 9.708, 7.625], [1.242, 6.097, 2.327], [6.052, 2.657, 1.298], [7.594, 9.652, 10.044], [2.351, 4.547, 10.193], [1.197, 7.056, 7.503], [1.282, 3.394, 1.945], [8.732, 2.412, 0.888], [5.633, 0.798, 10.542], [10.326, 7.179, 3.991], [10.809, 7.956, 1.764], [10.97, 2.327, 4.728], [3.86, 1.661, 4.932], [10.256, 10.669, 2.938], [4.205, 0.675, 1.643], [3.452, 6.251, 6.204], [1.837, 4.576, 7.204], [4.03, 0.413, 7.277], [4.167, 7.35, 4.126], [5.979, 6.964, 7.99], [1.648, 0.529, 2.907], [8.429, 8.993, 3.924], [8.485, 7.111, 5.818], [10.342, 9.109, 5.724], [10.12, 4.65, 2.707], [7.985, 4.618, 6.592], [10.818, 2.887, 7.34], [3.773, 2.61, 11.077], [10.324, 0.48, 6.559], [10.056, 9.064, 10.672], [7.888, 0.46, 3.407], [11.097, 4.795, 9.003], [7.401, 3.242, 4.217], [0.049, 5.007, 0.317], [1.289, 9.016, 3.306], [0.554, 2.552, 10.334], [6.214, 10.484, 8.029], [2.605, 10.458, 5.378], [8.22, 9.795, 1.42], [4.874, 5.02, 10.51], [5.745, 4.927, 5.286], [8.833, 6.421, 8.402], [1.285, 7.862, 10.69], [3.433, 6.528, 8.677], [5.041, 8.945, 2.234], [1.729, 1.621, 6.412], [6.253, 2.634, 6.464], [10.425, 5.391, 6.529], [1.63, 6.982, 4.544], [4.752, 8.177, 10.105], [0.269, 9.577, 7.987], [0.872, 10.182, 0.97], [4.495, 6.313, 1.805], [7.371, 3.47, 10.05], [4.193, 8.831, 7.495], [5.482, 10.124, 5.489], [6.575, 6.874, 3.295], [3.163, 4.664, 4.188]], "Si": [[8.51, 8.915, 0.071], [9.382, 8.115, 4.885], [10.2, 10.068, 7.081], [0.092, 1.779, 6.191], [4.979, 10.192, 7.007], [5.151, 7.423, 2.737], [3.888, 3.897, 9.997], [0.378, 4.736, 1.909], [7.444, 3.323, 0.569], [3.04, 0.732, 5.999], [0.211, 4.422, 7.443], [3.057, 6.206, 4.579], [6.915, 3.866, 5.626], [0.782, 4.128, 10.291], [8.657, 10.288, 2.923], [4.68, 7.652, 8.598], [0.701, 10.399, 2.614], [2.441, 6.116, 7.471], [8.907, 5.9, 6.916], [0.648, 7.408, 3.164], [0.299, 8.716, 0.452], [4.964, 1.638, 0.603], [7.719, 10.494, 8.643]]}}, "structure_relaxed_by_dft": {"cubic_cell_side_angstrom": 11.124, "positions_angstrom": {"Ca": [[6.264, 1.125, 4.712], [9.448, 2.337, 9.839], [5.544, 9.842, 0.24], [6.128, 2.008, 8.66], [6.984, 5.876, 9.949], [9.282, 2.554, 3.145], [4.083, 3.717, 6.333], [1.946, 2.691, 3.896], [1.868, 1.512, 0.759], [3.708, 10.349, 3.406], [1.584, 8.752, 6.187], [10.816, 7.487, 9.021], [6.007, 7.166, 5.689], [5.7, 4.618, 2.793], [3.255, 6.646, 0.016], [8.636, 6.373, 2.209]], "O": [[8.188, 0.869, 8.848], [4.216, 3.336, 8.552], [8.048, 7.419, 0.255], [7.419, 4.79, 1.253], [8.739, 9.707, 7.66], [1.253, 6.104, 2.325], [6.063, 2.658, 1.301], [7.59, 9.652, 10.065], [2.36, 4.558, 10.198], [1.193, 7.051, 7.506], [1.289, 3.401, 1.942], [8.75, 2.425, 0.897], [5.632, 0.805, 10.542], [10.339, 7.195, 3.99], [10.826, 7.957, 1.762], [10.977, 2.328, 4.735], [3.849, 1.676, 4.947], [10.27, 10.673, 2.956], [4.216, 0.677, 1.649], [3.454, 6.258, 6.207], [1.841, 4.573, 7.209], [4.027, 0.404, 7.285], [4.178, 7.357, 4.133], [5.99, 6.969, 8.007], [1.653, 0.536, 2.9], [8.438, 9.017, 3.945], [8.495, 7.112, 5.821], [10.358, 9.1, 5.75], [10.135, 4.663, 2.713], [7.988, 4.619, 6.595], [10.822, 2.888, 7.352], [3.78, 2.625, 11.094], [10.338, 0.468, 6.566], [10.062, 9.054, 10.683], [7.898, 0.477, 3.407], [11.12, 4.809, 9.01], [7.396, 3.264, 4.206], [0.051, 5.019, 0.316], [1.302, 9.025, 3.293], [0.553, 2.564, 10.352], [6.228, 10.484, 8.033], [2.598, 10.47, 5.371], [8.245, 9.808, 1.429], [4.884, 5.041, 10.522], [5.74, 4.939, 5.297], [8.853, 6.419, 8.409], [1.296, 7.874, 10.691], [3.436, 6.536, 8.683], [5.032, 8.95, 2.224], [1.721, 1.615, 6.428], [6.247, 2.63, 6.452], [10.431, 5.382, 6.523], [1.635, 6.993, 4.543], [4.74, 8.198, 10.113], [0.291, 9.585, 8.006], [0.86, 10.193, 0.969], [4.489, 6.314, 1.817], [7.379, 3.466, 10.063], [4.206, 8.834, 7.489], [5.481, 10.153, 5.479], [6.582, 6.885, 3.299], [3.171, 4.665, 4.189]], "Si": [[8.514, 8.918, 0.08], [9.394, 8.122, 4.893], [10.223, 10.07, 7.102], [0.085, 1.777, 6.202], [4.991, 10.205, 7.006], [5.156, 7.431, 2.74], [3.9, 3.911, 10.01], [0.384, 4.747, 1.911], [7.452, 3.328, 0.575], [3.035, 0.73, 6.007], [0.211, 4.424, 7.448], [3.063, 6.212, 4.58], [6.913, 3.872, 5.627], [0.788, 4.142, 10.301], [8.668, 10.306, 2.936], [4.684, 7.66, 8.605], [0.702, 10.414, 2.617], [2.445, 6.116, 7.477], [8.916, 5.9, 6.917], [0.653, 7.417, 3.163], [0.3, 8.72, 0.449], [4.97, 1.645, 0.604], [7.728, 10.493, 8.663]]}}, "run_times": ["melt and quench on the learned potential PET-MAD-S 1.6 (with VASP's single points, to correct its pressure), 6 runs (101 atoms): 5,665 to 7,943 s each on 4 vCPUs (AMD EPYC).", "r²SCAN+rVV10 relaxation in VASP, 6 runs (101 atoms): 325 to 562 s each on 16 vCPUs (AMD EPYC, Intel Xeon).", "r²SCAN response to a field in VASP, 4 runs (101 atoms): 1,352 to 2,038 s each on 16 vCPUs (AMD EPYC, Intel Xeon).", "r²SCAN response to a field in VASP (again, by damped steps, as the Born charges had missed their sum rule) (101 atoms): 3,876 s on 16 vCPUs (AMD EPYC).", "r²SCAN+rVV10 force constants in VASP, 4 runs (101 atoms): 446 to 1,249 s each on 16 vCPUs (AMD EPYC, Intel Xeon).", "r²SCAN+rVV10 elastic constants in VASP, 5 runs (101 atoms): 855 to 1,158 s each on 16 vCPUs (AMD EPYC, Intel Xeon).", "HSE06 levels in VASP, 4 runs (101 atoms): 156 to 573 s each on 16 vCPUs (AMD EPYC, Intel Xeon).", "r²SCAN optical spectrum in VASP, 4 runs (101 atoms): 409 to 1,372 s each on 16 vCPUs (AMD EPYC, Intel Xeon).", "r²SCAN+rVV10 elastic constants in VASP, with no result: 710 s on 16 vCPUs (Intel Xeon)."]}